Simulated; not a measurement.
{"formula": "YFeO3", "space_group": "Pnma", "property": "vacancy", "of": {"defect": "Fe vacancy", "charge": 0}, "method": {"name": "r²SCAN+U (U = 2.5 eV on Fe) supercell, relaxed in a fixed cell", "program": "dft", "known_error": ""}, "notes": ["It is in an antiferromagnetic supercell of 80 atoms that repeats every 10.6 Å.", "With a U, the energy of elemental Fe has a shift that is fitted to measured formation enthalpies.", "In the compound the chemical potential of Fe is at most its element's, and wherever it is lower, the vacancy costs less by as much.", "Only the neutral defect was calculated, though in a crystal with a gap a charged one may cost less.", "The remaining notes are on the crystal's structure and ground state.", "In our tests on oxides, the gap in r²SCAN with a U missed measured ones by 0.5 eV on average, and was about as often too wide as too narrow.", "r²SCAN+U can choose the wrong magnetic order, or give one to a crystal that really has none."], "values": {"formation_energy_with_its_atom_put_in_its_element_eV": 6.44, "element_as": "Fe's fitted energy", "change_of_net_moment_muB": 2.0}, "structure": {"cell": {"a": 5.602, "b": 7.628, "c": 5.286}, "sites": [["Y", "4c", 0.0687, 0.25, 0.4811], ["Fe", "4a", 0, 0, 0], ["O", "4c", 0.459, 0.25, 0.6128], ["O", "8d", 0.1958, 0.558, 0.6929]], "relaxed_in": "r²SCAN+U (U = 2.5 eV on Fe)", "starting_structure": "a measured one from the Crystallography Open Database"}, "ground_state": {"method": "r²SCAN+U", "program": "dft", "energy_above_hull_meV_per_atom": 0, "magnetic_order": "antiferromagnetic"}, "notes_on_the_results": {"notes": ["Relaxing moves the nearest atoms: 6 O by 0.09 to 0.20 Å outwards.", "The crystal's gap in r²SCAN+U is 2.69 eV, and the vacancy leaves 3.0 empty states in it, about 0.8 eV above the valence band, and 9.0 empty states in it, about 2.3 eV above the valence band. Further empty levels lie down to about 0.1 eV under the conduction band, and its filled levels lie up to about 0.2 eV above the valence band.", "If Fe's charge in the crystal is +3, as was assumed, its vacancy leaves three holes. A U can hold them on single atoms, so relaxations were started with them on chosen atoms, and with none chosen. In the lowest, they go partly to 2 Fe at 3.8 Å and 1 Fe at 3.9 Å from the empty site. The moment within those atoms' spheres is 3.3 μB, against 3.9 in the crystal. Of the three starts, one ended in that state. The start on 2 Fe at 3.8 Å and 1 Fe at 5.3 Å ended with them partly on 2 Fe at 3.8 Å, 0.09 eV higher. The start with none chosen ended with them partly on 2 Fe at 3.9 Å, 0.10 eV higher. No start put a lone hole on a single anion. Other placements may be lower.", "One Fe lies 7.6 Å away, about as far as the supercell reaches, yet its bond to one O, which is 5.8 Å from the defect, goes from 2.03 to 2.14 Å. So the distortion may be that of the defect and its copies together, and a lone one's may differ. A learned potential (PET-OMat) gave DFT its first guess, and found no other low minimum by pushing the atoms around this vacancy. Four further starting structures for DFT had a new bond between two of the vacancy's anions, or one anion moved into the empty site. Those gave no clearly lower form. Also relaxed: the same site from a starting structure with an anion in the empty site, 0.02 eV higher (its largest move is Y's 0.35 Å); the same site from a starting structure with an anion in the empty site, 0.06 eV higher (its largest move is O's 0.29 Å); the same site from a starting structure with bonded anions, 1.37 eV higher (its largest move is O's 1.04 Å and its shortest new contact is O–O at 1.48 Å)."]}, "run_times": {"this_property": ["The learned potential PET-OMat, relaxations of a supercell with a vacancy (79 atoms, 1 defect position): 58 s on 16 vCPUs (AMD EPYC).", "r²SCAN+U relaxation in a fixed cell, 16 runs (8 k-points, spin-polarised): from 32 s (80 atoms, 5 steps) to 8.8 min (79 atoms, 23 steps) on 16 vCPUs, summing to 49 min.", "r²SCAN+U single point (20 atoms, 32 k-points, spin-polarised): 21 s on 4 vCPUs (AMD EPYC).", "r²SCAN+U single point, 4 runs (spin-polarised): from 12 s (20 atoms, 64 k-points) to 2.9 min (79 atoms, 16 k-points) on 16 vCPUs, summing to 6.5 min.", "Together these used 15 vCPU-hours.", "Its runs, timed or not, include those on the perfect crystal, but not any shared ones behind its element's energy."]}}